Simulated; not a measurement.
{"step": "cyclo[CCH2CH2CH(O)CHCH2CH2CH]* → cyclo[CCH(O)CH2CH2CCHCH2CH2]* + H*", "face": "Ru(0001)", "about": "Part of a network of reactions for the thermal atomic layer deposition of Ru on itself. The slab was cut from the crystal at rev-vdW-DF2's lattice (a = 2.711, c = 4.276 Å), and is 6.4 Å thick, with its lowest 50% of atoms held. In rev-vdW-DF2's tests of this slab with Cl, CO and an adatom, a finer k-mesh than the energies' moved an energy of adsorption by up to 0.01 eV (0.5%), a wider cell (where the site was the same) by 0.01 eV (0.6%), and more held layers by 0.07 eV (3.3%), where the percentages are of those energies' mean size.", "method": "Plane-wave PAW DFT in our DFT code. rev-vdW-DF2 made the structures and vibrations, from starts that learned potentials proposed, and r²SCAN+rVV10, optB88-vdW and RPBE are single points on those structures. optB88-vdW is close kin to rev-vdW-DF2, so their agreement shows little, and RPBE has no dispersion, so it binds large fragments too weakly. A star marks what is adsorbed. Each fragment is alone in its cell on a clean face, where a film that grows is crowded and rough. Energies are electronic, with no zero-point energy unless they say so. The slab is Ru64, with its lowest 32 atoms held, in a cell of 1.02 nm² by 25 Å, with a dipole correction. Its k-mesh is 2×2 shifted for structures and 3×3 shifted for energies, which are extrapolated from a Gaussian smearing of 0.2 eV. Each energy had a search for lower electronic states. rev-vdW-DF2's also tested for a magnet, and the other methods have spin only where it found one. Wavenumbers are with the slab held still, so by the reduced mass the stretch of a bond to one of its atoms is too low, by up to about half where that atom is much the lighter. Reactants and products are each at their lowest found, and apart, from runs that aren't among those timed here. Atoms count as bonded within 1.22 times the sum of their covalent radii plus 0.1 Å, and hollows of different stacking aren't told apart.", "search": "The learned potential PET-MAD began 18 scans and 40 guesses with the bonds half made, and refined the lowest, which it also tried at 24 other places. Another learned potential climbed from 32 copies of the lowest tops. DFT tried 4 of the lowest paths, and a lower one may exist. Moves between sites and conformers are taken to be faster than the step. One calculator jumped between all these structures, which is the likely cause of any warning on its trajectory's energy.", "known_errors": ["Against 15 barriers of small molecules on Ru, Rh, Ir and NiAl, derived from measurements (three are those of functionals that match molecular beams, one of them RPBE), the mean absolute error was 0.41 eV (46% of the mean size) in rev-vdW-DF2, 0.50 (55%) in r²SCAN+rVV10, 0.35 (39%) in optB88-vdW and 0.16 (18%) in RPBE. On average rev-vdW-DF2 put the 7 from the gas 0.56 eV (77%) too low, the 5 splittings on the surface 0.29 eV (31%) too low and the 3 recombinations 0.28 eV (22%) too high. In rev-vdW-DF2, 29 differences between them of over 0.2 eV (0.87 on average) were 58% off, and 86% had the right sign. So rev-vdW-DF2 missed our pass mark (0.2 eV and 25%, with differences under 50% off and 85% right in sign). RPBE met it. Trends between faces are barely tested. No measured case had a halogen, a precursor or a large ligand, or was on Mo or a silicide.", "A random 162 steps were searched again on PET-MAD alone, about three times as hard and from another seed. In rev-vdW-DF2 its top was over 0.1 eV lower (about 14% of a typical barrier) in 24, and that much higher in 11. Only 10 of the lower ones were converged saddles that lead to the products, and those were at most 0.5 eV lower.", "As a test of the program alone, VASP made r²SCAN+rVV10 single points on the same structures for 1099 steps of smaller fragments without spin. Its barriers differed from our DFT code's by a mean 0.004 eV (0.6% of their mean size), and by at most 0.03."], "outcome": "The top is a saddle that was converged on DFT's forces, with a negative curvature along its mode. DFT relaxations from its two sides gave the structures before and after it. Those could stop at 0.05 eV/Å, so either may be a shelf and no true minimum.", "top_above_the_reactants_eV": {"rev-vdW-DF2": 0.26, "r²SCAN+rVV10": 0.28, "optB88-vdW": 0.31, "RPBE": 0.34, "range": "0.08 eV, 27% of their mean size (0.05 eV without RPBE)"}, "reaction_energy_eV": {"rev-vdW-DF2": -0.22, "r²SCAN+rVV10": -0.15, "optB88-vdW": -0.2, "RPBE": -0.1, "range": "0.12 eV, 72% of their mean size (0.07 eV without RPBE)", "signs": "agree"}, "rates": {"about": "By transition-state theory, at kT/h over the highest in free energy of the top and the two sides, with no tunnelling, diffusion or count of equivalent paths. Where two fragments meet, a constant is per site, and is to be multiplied by both coverages. The adsorbate's atoms vibrate harmonically on a rigid slab, with imaginary modes and those under 50 cm⁻¹ raised to that, which understates the entropy of what is loosely bound.", "°C": [200, 300, 400], "forward": {"rev-vdW-DF2_zero_point_change_to_the_top_eV": -0.13, "rev-vdW-DF2_prefactor_over_the_top_at_300_°C_per_s": "8.5e+12", "log10_rate_constant_per_s": {"rev-vdW-DF2": [11.4, 11.8, 12.0], "r²SCAN+rVV10": [11.3, 11.6, 11.9], "optB88-vdW": [10.9, 11.4, 11.7], "RPBE": [10.6, 11.1, 11.4], "range": [0.8, 0.7, 0.6], "range_without_RPBE": [0.5, 0.4, 0.3]}}, "backward": {"rev-vdW-DF2_zero_point_change_to_the_top_eV": 0.0, "rev-vdW-DF2_prefactor_over_the_top_at_300_°C_per_s": "1.2e+13", "log10_rate_constant_per_s": {"rev-vdW-DF2": [7.9, 8.8, 9.5], "r²SCAN+rVV10": [8.5, 9.3, 9.9], "optB88-vdW": [7.6, 8.6, 9.3], "RPBE": [8.3, 9.2, 9.8], "range": [0.9, 0.7, 0.6], "range_without_RPBE": [0.9, 0.7, 0.6]}}}, "in_rev-vdW-DF2": {"apart": {"cyclo[CCH2CH2CH(O)CHCH2CH2CH]*": "O to 1 Ru; C to 2 Ru (×3); H to 1 Ru (×2)", "H*": "H to 3 Ru", "cyclo[CCH(O)CH2CH2CCHCH2CH2]*": "O to 1 Ru; C to 2 Ru (×2); H to 1 Ru; C to 1 Ru"}, "along_the_path": {"before": {"eV_against_the_top_on_the_structures_mesh": -0.27, "parting_C4–H5_Å": 1.19, "bonded": "O to 1 Ru; C to 2 Ru (×3); H to 1 Ru (×2)"}, "top": {"eV_against_the_top_on_the_structures_mesh": 0.0, "parting_C4–H5_Å": 1.63, "bonded": "O to 1 Ru; C to 2 Ru (×3); H to 1 Ru (×2)"}, "after": {"eV_against_the_top_on_the_structures_mesh": -0.53, "parting_C4–H5_Å": 2.8, "bonded": "O to 1 Ru; C to 2 Ru (×3); H to 3 Ru; H to 1 Ru"}}, "at_the_top": {"bonds_to_the_slab_Å": {"O1–Ru(s)": [1.96], "C4–Ru(s)": [2.14, 2.17], "H5–Ru(s)": [1.66], "C12–Ru(s)": [2.24, 2.26], "H13–Ru(s)": [1.86], "C14–Ru(s)": [2.08, 2.14]}, "own_bonds_Å": {"O1–C2": 1.41, "C2–C4": 1.53, "C4–C6": 1.53, "C6–C9": 1.53, "C9–C12": 1.52, "C12–H13": 1.19, "C12–C14": 1.44, "C14–C15": 1.51, "C2–C18": 1.55, "C15–C18": 1.54}, "bader_charge_e": -1.11, "bader_charges_e": {"O1": -0.98, "C2": 0.53, "C4": -0.25, "C6": 0.02, "C9": 0.05, "C12": -0.21, "C14": -0.29, "C15": 0.04, "C18": 0.04}, "work_function_eV": {"clean": 5.3, "with_it": 4.17}, "d_band_centre_of_the_bonded_atoms_when_clean_eV": -1.46, "largest_move_of_a_slab_atom_Å": 0.27, "wavenumbers_cm-1": "764i 100 115 168 194 216 241 267 304 343 362 380 434 452 501 530 550 612 654 684 778 790 813 842 887 914 930 959 995 1017 1032 1055 1075 1134 1154 1161 1190 1215 1235 1249 1254 1272 1289 1314 1366 1407 1414 1417 1450 1863 2052 2628 2653 2789 2887 2895 2945 2954 2980 3002", "structure_Å": "O1 0.00 0.00 1.95; C2 -0.12 1.19 2.70; H3 0.70 1.18 3.45; C4 0.03 2.45 1.86; H5 1.65 2.39 1.70; C6 -0.02 3.73 2.70; H7 0.60 3.64 3.61; H8 0.46 4.57 2.13; C9 -1.46 4.16 3.03; H10 -1.80 3.76 4.00; H11 -1.51 5.25 3.10; C12 -2.40 3.69 1.92; H13 -3.24 4.52 1.79; C14 -2.91 2.36 1.74; C15 -2.75 1.21 2.72; H16 -2.91 0.23 2.18; H17 -3.60 1.23 3.43; C18 -1.44 1.11 3.51; H19 -1.41 1.87 4.31; H20 -1.42 0.14 4.02; Ru(s) -0.07 0.13 0.00; Ru(s) -1.39 2.58 0.26; Ru(s) 1.28 2.47 0.09; Ru(s) -2.78 4.88 0.03; Ru(s) -4.12 2.44 0.06"}}, "run_times": ["a search for a fragment's poses with the learned potential PET-MAD (84 atoms): 881 s on 16 vCPUs (Intel Xeon).", "a search for a step's saddles with the learned potential PET-MAD (84 atoms): 414 s on 16 vCPUs (Intel Xeon).", "rev-vdW-DF2 search for a saddle and its ends in our DFT code, with the learned potential PET-MAD choosing the steps, 2 runs (84 atoms): 456 to 885 s each on 16 vCPUs (AMD EPYC).", "rev-vdW-DF2 relaxation of a slab in our DFT code (64 atoms): 29 s on 16 vCPUs (AMD EPYC).", "rev-vdW-DF2 single point on a slab in our DFT code, with a search for lower electronic states, 3 runs (64 to 84 atoms): 18 to 669 s each on 16 vCPUs (AMD EPYC, Intel Xeon).", "r²SCAN+rVV10 single point on a slab in our DFT code, with a search for lower electronic states, 2 runs (64 to 84 atoms): 115 to 141 s each on 16 vCPUs (AMD EPYC).", "optB88-vdW single point on a slab in our DFT code, with a search for lower electronic states, 2 runs (64 to 84 atoms): 35 to 59 s each on 16 vCPUs (AMD EPYC).", "RPBE single point on a slab in our DFT code, with a search for lower electronic states, 2 runs (64 to 84 atoms): 31 to 80 s each on 16 vCPUs (AMD EPYC, Intel Xeon).", "searches for saddles and their ends with a learned potential, and not DFT (84 atoms): 17 s on one shared H100.", "rev-vdW-DF2 force constants of an adsorbate by finite differences in our DFT code, 4 runs (84 atoms): 470 to 836 s each on 16 vCPUs (AMD EPYC, Intel Xeon)."]}